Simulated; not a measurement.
{"formula": "Li4CoFe3(PO4)4", "space_group": "Pm", "property": "effective masses", "method": {"name": "r²SCAN+U without spin–orbit coupling or phonons, as the bare bands' conductivity masses, averaged over each edge's carriers at 300 K", "program": "The DFT code and BoltzTraP2 26.3.1"}, "notes": ["A carrier's mass is the harmonic mean over directions.", "The distance to the next band is the least at one k-point, among the states within 0.1 eV of the edge.", "A density-of-states mass is that of one band with both spins which would hold as many carriers.", "The moments are held in their order, which a real crystal may have lost at 300 K. Another order, even of nearly the same energy, can halve or double a heavy mass.", "Values are capped at 50 mₑ. A heavier mass is only rough, and the interpolation's noise can make it far too light.", "These masses can depend strongly on the U, and with the same U two codes differed by a quarter in one of our tests. Real carriers in such a crystal may hop as small polarons, which are left out.", "Coordinates of k are in the reciprocal axes of the conventional cell.", "The remaining notes are on the crystal's structure and ground state.", "In our tests on oxides, the gap in r²SCAN with a U missed measured ones by 0.5 eV on average, and was about as often too wide as too narrow.", "r²SCAN+U can choose the wrong magnetic order, or give one to a crystal that really has none."], "caution": "Some of these results are doubtful; see the notes after them.", "values": {"electron_mass_mₑ": 42, "electron_masses_by_direction_mₑ": {"along b": 15, "along a": "over 50", "along c": "over 50"}, "electron_density_of_states_mass_mₑ": 12, "effective_density_of_conduction_states_at_300_K_per_cm3": 1.1e+21, "conduction_bottom_at": "zone-boundary point k = (0, 0, 0.5)", "distance_to_the_next_conduction_band_of_its_spin_eV": 0.56, "distance_to_the_conduction_bottom_of_the_other_spin_eV": 0.86, "hole_mass_mₑ": "over 50", "hole_masses_by_direction_mₑ": {"along a": "over 50", "along c": "over 50", "along b": "over 50"}, "hole_density_of_states_mass_mₑ": 16, "effective_density_of_valence_states_at_300_K_per_cm3": 1.5e+21, "valence_top_at": "zone-boundary point k = (0.5, 0.5, 0)", "distance_to_the_next_valence_band_of_its_spin_eV": 0.04, "distance_to_the_valence_top_of_the_other_spin_eV": 0.06}, "structure": {"cell": {"a": 4.692, "b": 5.99, "c": 10.281, "beta": 90.09}, "sites": [["Li", "2c", 0, 0.2509, 0], ["Li", "2c", 0.4988, 0.2507, 0.4963], ["Co", "1a", 0.5197, 0, 0.2162], ["Fe", "1a", 0.9708, 0, 0.7178], ["Fe", "1b", 0.0284, 0.5, 0.2789], ["Fe", "1b", 0.4716, 0.5, 0.7804], ["P", "1a", 0.0811, 0, 0.4029], ["P", "1a", 0.4166, 0, 0.9063], ["P", "1b", 0.5847, 0.5, 0.0933], ["P", "1b", 0.9158, 0.5, 0.592], ["O", "1a", 0.2056, 0, 0.5415], ["O", "1a", 0.2902, 0, 0.0447], ["O", "1a", 0.7411, 0, 0.905], ["O", "1a", 0.7568, 0, 0.3992], ["O", "1b", 0.2405, 0.5, 0.5933], ["O", "1b", 0.26, 0.5, 0.0935], ["O", "1b", 0.7116, 0.5, 0.9549], ["O", "1b", 0.7889, 0.5, 0.4538], ["O", "2c", 0.2175, 0.2034, 0.3317], ["O", "2c", 0.2832, 0.2041, 0.8347], ["O", "2c", 0.7176, 0.2948, 0.1644], ["O", "2c", 0.7829, 0.2957, 0.6635]], "relaxed_in": "r²SCAN+U (U = 2.3 eV on Co and 2.5 eV on Fe)", "starting_structure": "a calculated one from the Materials Project"}, "ground_state": {"method": "r²SCAN+U", "program": "dft", "energy_above_hull_meV_per_atom": 1, "magnetic_order": "ferrimagnetic"}, "notes_on_the_results": {"notes": ["Electrons, whose edge lies at the zone-boundary point k = (0, 0, 0.5): 14.8 mₑ along b, 310 along a and 11000 along c, with a harmonic mean of 42.4. Their density-of-states mass, that of one band with both spins which would hold as many carriers as all their valleys do, is 12.2 mₑ. At the edge's own wavevector, the next band of its spin lies 0.86 eV higher. Among the states within 0.1 eV of the edge, that vertical distance falls to about 0.56 eV. The other spin's edge lies about 0.86 eV higher.", "Holes, whose edge lies at the zone-boundary point k = (0.5, 0.5, 0): 59 mₑ along a, 93 along c and 180 along b, with a harmonic mean of 90. Their density-of-states mass, that of one band with both spins which would hold as many carriers as all their valleys do, is 15.6 mₑ. At the edge's own wavevector, the next band of its spin lies 0.06 eV lower. Among the states within 0.1 eV of the edge, that vertical distance falls to about 0.04 eV. The other spin's edge lies about 0.06 eV lower."], "on_the_method": {"known_error": "We have no test on magnets or on bands as narrow as its electrons' and holes', whose masses depend strongly on the functional and the U, and whose real carriers often hop as small polarons."}}, "run_times": {"this_property": ["r²SCAN+U single point with band energies, 4 runs (28 atoms, 140 k-points, spin-polarised): from 28 s (bands at 57 k-points) to 2.9 min (bands at 320 k-points) on 16 vCPUs, summing to 5.8 min.", "BoltzTraP2, band interpolation and Boltzmann transport (28 atoms, 4 bands, 57 irreducible k-points): 3 s on 4 vCPUs (AMD EPYC).", "Together these used 92 vCPU-minutes."]}}